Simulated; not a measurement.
{"formula": "La2ZnPdO6", "space_group": "P2_1/c", "property": "point defect", "of": {"defect": "La vacancy"}, "method": {"name": "r²SCAN supercell at one k-point, searched from several starting structures in PBEsol, corrected for its size, and set against HSE06's band edges", "program": "VASP 6.6.1, with our DFT code for the band edges and the permittivity, and pydefect 0.10.1 for the correction"}, "notes": ["Charges from +3 to −3 were calculated, in a supercell of 80 atoms whose images lie 11.2 Å apart. There, at one mean-value k-point, away from Γ, VASP relaxed 63 defect structures with PBEsol, and then, with r²SCAN, the best at each charge that the defect held. A relaxation stops, often at its first step in the second functional, once it is predicted to gain under 4 meV more in the first or 8 meV in the second, and that gain is counted. One that runs out of steps may have up to 50 meV left. The size correction (after Kumagai and Oba) uses a static permittivity of 22 to 23 by axis.", "At a charge of −1 or above, the vacancy's holes can bond the anions around it in many ways. So further starting structures brought those anions together, or moved one towards the empty site. The most promising new structures, if any, were also relaxed in r²SCAN, and count where it finds them clearly lower. A still lower one isn't ruled out. This method has missed carriers that trap themselves on low-spin Co in its oxides, so it may miss one on Pd here, and a level near a band edge may in truth be deeper.", "The remaining notes are on the crystal's structure and ground state.", "The gap of an oxide of Zn, Cd, In or tetravalent Sn in r²SCAN is often half the real one."], "caution": "Some of these results are doubtful; see the notes after them.", "values": {"host_band_gap_eV": 2.94, "stable_charges": null, "transition_levels": [{"charges": "0/-1", "above_valence_band_eV": null, "below_conduction_band_eV": null}, {"charges": "-1/-2", "above_valence_band_eV": null, "below_conduction_band_eV": null}, {"charges": "-2/-3", "above_valence_band_eV": null, "below_conduction_band_eV": null}], "formation_energy_with_fermi_level_at_valence_band_top_eV": {"0": null, "-1": null, "-2": null, "-3": 8.81}, "formation_energy_with_fermi_level_in_mid_gap_eV": 4.41, "growth_for_these_energies": {"chemical_potentials_from_elements_at_0_K_eV": {"La": -7.79}, "in_equilibrium_with": ["solid ZnO from the Materials Project", "solid La₂Pd₂O₅ from the Materials Project", "solid La₂O₃ from the Materials Project"]}, "unpaired_electrons": {"0": 1, "-1": 0, "-2": 1, "-3": 0}}, "structure": {"cell": {"a": 5.583, "b": 5.652, "c": 9.673, "beta": 125.22}, "sites": [["La", "4e", 0.2594, 0.0451, 0.7496], ["Zn", "2a", 0, 0, 0], ["Pd", "2d", 0.5, 0, 0.5], ["O", "4e", 0.169, 0.0186, 0.253], ["O", "4e", 0.2573, 0.7064, 0.0448], ["O", "4e", 0.3409, 0.213, 0.0456]], "relaxed_in": "r²SCAN", "starting_structure": "a calculated one from the Alexandria database"}, "ground_state": {"method": "r²SCAN", "program": "our DFT code", "energy_above_hull_meV_per_atom": 0, "magnetic_order": "none"}, "notes_on_the_results": {"notes": ["Aligned by the mean electrostatic potential, HSE06's valence-band top lies 0.97 eV below r²SCAN's, and its conduction-band bottom 0.30 eV above r²SCAN's, whose gap is 1.67 eV with the supercell's settings. Unless it is said below, a deep level stays put while those edges move, so its depth changes by that edge's shift.", "It isn't clear whether one of its orbitals shifts with a band edge from r²SCAN to HSE06, which leaves its donor level, its acceptor level and its level (−2/−3) unsettled.", "At a charge of −3, its 8 nearest O (at first 2.40 to 2.79 Å away) move about 0.2 Å outwards. At a charge of −2, with one unpaired electron and 47% of the atoms' spin on three O and two Pd, its 8 nearest O (at first 2.40 to 2.79 Å away) move about 0.2 Å outwards. At a charge of 0, with one unpaired electron and 44% of the atoms' spin on two O and two Pd, its 8 nearest O (at first 2.40 to 2.79 Å away) move by up to 0.4 Å outwards and 0.4 Å inwards, and two O have formed a bond of 1.50 Å. At a charge of +3, one O atom nearby moves 2.9 Å, into the empty site, and then has 2 O at 1.45 Å, and 5 atoms have between them formed 3 O–O bonds of 1.45 Å.", "By these energies the crystal can't form from O₂ at 1000 K and 1 bar (−1.10 eV for O), so the growth that needs the least of that gas is taken, whether or not it is the best.", "At a charge of −2 the defect can capture an electron from the conduction-band bottom, which frees 1.69 eV. Its luminescence isn't settled, since its level (−2/−3) turns on whether one of its orbitals moves with a band edge, which is in doubt, so these numbers are only for information. The atoms then move, by 1.1 amu^½ Å in mass-weighted distance, and give 0.27 eV to phonons, so the emission peaks at 1.42 eV. Of that relaxation, 0.22 eV is the correction for the cell's size, mostly for the ions' polarisation beyond it. The motion and its forces are only those within the cell. They relax too little within the cell for the phonons' energy to be told from noise, but by a classical estimate the band is 0.28 eV wide at half its height at 300 K. As it came, that energy is 44 meV, for a Huang–Rhys factor of 6.2, which is only for information. The two states' parabolas cross 1.8 eV up, which is the classical barrier to capture without light. Any error in HSE06's gap passes into these energies.", "The energy at a charge of +3 turns on whether one of its orbitals shifts with a band edge from r²SCAN to HSE06, so neither that nor its levels are settled. The closed shell at a charge of −1 came out unstable beside a stable open one, from whose structure it wasn't started. So a lower form or spin of it may have been missed, and its energy and levels aren't settled. Whether a charge more positive than 0 is stable isn't known, since that turns on an energy that this method can't give.", "These numbers aren't settled, and are only for information. The charges that came out stable are +3, 0, −2 and −3. With the Fermi level at the valence-band top, the formation energy came out at 4.38 eV at a charge of +3, 5.47 eV at +2, 6.29 eV at +1, 6.25 eV at 0, 7.33 eV at −1 and 7.57 eV at −2. Counted from the valence-band top, the runs put the level (+3/0) at 0.62 eV, the level (0/−2) at 0.66 eV and the level (−2/−3) at 1.25 eV.", "The size correction reaches 1.8 eV, so the energy at a charge of −3 is less sure. Its structure at a charge of −1 isn't described here, and may differ by bonds that are broken or made. Only the nearest neighbours are listed, so longer bonds may be left out. In such a compound of Pd, HSE06's gap may be too wide as well as too narrow, and the levels' depths err with it. The edges' error also passes into the formation energies of charged states, and of those with a shallow or localised carrier."], "on_the_method": {"known_error": "This sort of defect wasn't checked systematically, but donors' levels deeper than 0.1 eV were 0.4 eV from measured ones on average, and anion vacancies' 0.6 eV; formation energies were 0.5 eV off for Schottky and Frenkel pairs, nearly all in halides, and a like calculation of neutral oxygen vacancies was 0.8 eV off."}}, "run_times": {"this_property": ["Our DFT code, r²SCAN single point (20 atoms, 36 k-points): 16 s on 4 vCPUs (Intel Xeon).", "Our DFT code, HSE06 single point (20 atoms, 32 k-points): 1.9 min on 16 vCPUs (Intel Xeon).", "Our DFT code, r²SCAN single point with band energies (20 atoms, 72 k-points, bands at 4 k-points): 24 s on 4 vCPUs (Intel Xeon).", "Our DFT code, r²SCAN DFPT Γ-point phonons, permittivity and Born charges with their ground state (20 atoms, 75 k-points, further k-points of its own for the field's response): 82 s on 16 vCPUs (Intel Xeon).", "pydefect, finite-size charge corrections, 85 runs: 1 to 3 s each on 4 vCPUs, summing to 3.0 min.", "Its runs, timed or not, include those on the perfect crystal, and any on an element, but not those behind its hull of competing phases."]}}